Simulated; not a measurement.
{"formula": "Y2ZnGe2", "space_group": "C2/m", "property": "relaxed structure and formation energy", "method": {"name": "r²SCAN", "program": "dft", "known_error": "On alloys and other crystals with few anions or none in our tests, it missed measured formation enthalpies by 0.05 eV per atom and volumes by 1.5% on average. Its competing phases and elements may have used any of our builds. Put on one zero, their energies agreed within 0.13 meV per atom in nine of ten, but about one magnetic run in fifty ended in another state."}, "notes": ["A learned potential took the relaxation's first steps, and DFT finished it. No distortion of lower symmetry was looked for, except any that an order of spins or orbitals brings, so the crystal may be unstable against one.", "The hull is built from a list of measured and predicted phases of these elements, in the same method. Most of those were relaxed by a learned potential and then loosely by DFT, which in a few left the potential's cell as it was.", "In our tests the cohesive energies of 22 transition metals missed by 0.4 eV per atom on average, and a compound carries its elements' errors in proportion.", "The states at the Fermi level are averaged over about 0.1 eV.", "A label such as Y1 counts that element's sites, in the structure's order.", "The formation energy is relative to hcp Y (ferromagnetic in r²SCAN, unlike the real metal; the moments lower that metal by about 40 meV per Y atom), hcp Zn and diamond Ge."], "caution": "Some of these results are doubtful; see the notes after them.", "structure": {"cell": {"a": 10.909, "b": 4.217, "c": 10.209, "beta": 116.69}, "sites": [["Y", "4i", 0.002, 0, 0.1739], ["Y", "4i", 0.1858, 0, 0.6042], ["Zn", "4i", 0.2919, 0, 0.1544], ["Ge", "4i", 0.3499, 0, 0.9276], ["Ge", "4i", 0.4692, 0, 0.6088]], "relaxed_in": "r²SCAN", "before_relaxation": {"source": "a calculated one from the Alexandria database", "space_group": "C2/m", "cell": {"a": 10.899, "b": 4.259, "c": 10.247, "beta": 116.68}, "sites": [["Y", "4i", 0.0013, 0, 0.1749], ["Y", "4i", 0.1847, 0, 0.6035], ["Zn", "4i", 0.2909, 0, 0.1572], ["Ge", "4i", 0.3527, 0, 0.9301], ["Ge", "4i", 0.4663, 0, 0.6083]]}}, "values": {"formation_energy_eV_per_atom": -0.788, "energy_above_hull_meV_per_atom": 68, "cohesive_energy_eV_per_atom": 4.28, "band_gap_eV": 0.0, "states_at_fermi_level_per_eV_per_atom": 0.33, "unenhanced_sommerfeld_coefficient_mJ_per_K2_per_mol_of_atoms": 0.79, "density_g_per_cm3": 6.15, "volume_Å3_per_atom": 20.98, "magnetic_order": "antiferromagnetic", "kind_of_order_is_decided_in_this_method": true, "net_moment_μB_per_formula_unit": 0.0, "dimensions_of_bonding": 3, "is_polar": false, "nearest_neighbours_Å": {"Zn–Ge": 2.52, "Ge–Ge": 2.59, "Y–Ge": 2.95}, "neighbours": {"Y1": "7 Ge at 2.97 to 3.50 Å, 4 Zn (2 at 3.05, 1 at 3.26 and 1 at 3.44 Å) and 4 Y (1 at 3.53, 1 at 3.67 and 2 at 3.77 Å)", "Y2": "6 Ge at 2.95 to 3.18 Å, 2 Zn at 3.17 Å and 6 Y at 3.64 to 3.77 Å", "Zn": "4 Ge (2 at 2.52, 1 at 2.64 and 1 at 2.66 Å) and 6 Y at 3.05 to 3.44 Å", "Ge1": "3 Zn (2 at 2.52 and 1 at 2.66 Å), 1 Ge at 2.93 Å and 5 Y (1 at 2.97, 2 at 3.10 and 2 at 3.13 Å) [1 more Y at 3.50 Å]", "Ge2": "1 Ge at 2.59 Å, 1 Zn at 2.64 Å and 7 Y at 2.95 to 3.18 Å"}, "shortest_distances_of_other_pairs_Å": {"Zn–Zn": 3.55}, "lowest_mixture_of_other_formulas": [{"formula": "YZnGe", "space_group": "P6_3/mmc", "share_of_atoms": 0.6, "formation_energy_eV_per_atom": -0.776, "structure_is_from": "the Materials Project"}, {"formula": "YGe", "space_group": "Cmcm", "share_of_atoms": 0.4, "formation_energy_eV_per_atom": -0.977, "structure_is_from": "the Materials Project"}], "energy_above_that_mixture_meV_per_atom": 68}, "notes_on_the_results": {"notes": ["Another structure of this formula, one built by analogy with a form of Y₂MgGe₂, in space group P4/mbm, lies 2 meV per atom below the crystal, which counts as a tie, and has nearly the same volume.", "Only some starts reach its moments, and DFT often gives such a metal moments that the real one lacks, so this one's may not be real."]}, "run_times": {"relaxation_and_ground_state": ["The learned potential PET-MAD, first guess at the structure, which DFT may not use (10 atoms): 16 s on 4 vCPUs (AMD EPYC).", "r²SCAN single point, 2 runs (10 atoms): 22 s (196 k-points, light settings) and 24 s (48 k-points, spin-polarised) on 4 vCPUs (AMD EPYC).", "r²SCAN single point, 10 runs: from 11 s (10 atoms, 480 k-points) to 71 s (20 atoms, 240 k-points, spin-polarised) on 16 vCPUs (AMD EPYC), summing to 3.6 min.", "r²SCAN relaxation, 2 runs: 14 s (10 atoms, 200 k-points, 6 steps) and 39 s (20 atoms, 100 k-points, spin-polarised, 5 steps) on 16 vCPUs (AMD EPYC).", "r²SCAN single point with band energies (20 atoms, 240 k-points, bands at 168 k-points, spin-polarised): 97 s on 16 vCPUs (AMD EPYC).", "Together these used 1.7 vCPU-hours."]}}